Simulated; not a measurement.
{"conductor": "RuAl (CsCl type)", "boundary": "Σ3 (112)[1-10] symmetric tilt boundary", "disorientation_deg": 60.0, "guest": "Cl in place of Al", "series": ["The resistance that guests add to the Σ3 (112)[1-10] symmetric tilt boundary of RuAl (CsCl type)", "The resistance that Cl adds to conductors' grain boundaries"], "method": "Landauer transmission at zero bias between two semi-infinite perfect crystals, from plane-wave PAW DFT in our DFT code, in r²SCAN, PBEsol and LAK (the meta-GGA of Lebeda, Aschebrock and Kümmel), all on one structure. The junction's potential comes from a slab of 78 atoms, with about 15 Å or more of each crystal, k-points that span 38 Å or more, a Gaussian smearing of 0.1 eV and no search for lower electronic states. Each crystal's potential comes from a bulk run of its own. The plane waves fade out smoothly around 450 eV in r²SCAN, 390 eV in PBEsol and 570 eV in LAK. The conductance per area, G, is averaged over the electrons' energies at 300 K, with the atoms at rest, and is summed over 714 inequivalent k-points in r²SCAN, which the program refined. With G₁ and G₂ the perfect crystals' ballistic conductances, the specific resistance is 1/G − (1/G₁ + 1/G₂)/2, a formula that takes the arriving electrons' directions to be randomised. 1 fΩ m² is 10⁻¹⁵ Ω m². Those sizes and methods are of the cell with 4.59 guests per nm². The clean boundary has the same cutoffs, in its own repeat.", "structure_found_by": "The clean boundary is flat, ordered and at 0 K. 1,492 trials on interatomic potentials, ranked by the learned potential PET-MAD, proposed its forms, at the crystal's own composition. r²SCAN relaxed the best in a periodic bicrystal, whose boundaries are about 14 Å apart, and this is the lowest that ended soundly, or the simplest that ties with it. It was then set between two perfect crystals at r²SCAN's lattice, which were held at the offset of that bicrystal's grains, and r²SCAN relaxed the 18 Å between them again, in a slab with about 7 Å or more of each. At 1.15 guests per nm², a learned potential proposed the guest's sites, r²SCAN relaxed 3 of them, and the lowest sound one was taken. Each denser cell starts from that site in a smaller repeat, with no new search, so it needn't be the lowest form at its coverage, and whether it would form wasn't calculated. Every cell was relaxed as a bicrystal with guests at one of its two boundaries, whose grains could part and slide, and then between perfect crystals as the clean one was. The guests are an ordered array, and not a random one. The dilute guest had no moment over 0.1 μB, so no cell has spin.", "tests": "On 15 ordered grain boundaries in 11 conductors, 25 Å of each crystal in the slab changed the resistance by at most 0.5%. Relaxing a region about 10 Å thicker around each of those boundaries changed its resistance by at most 2%. As a second code, SIESTA with TBtrans repeated 200 of our smaller ordered boundaries in PBEsol, on the same structures and by the same formula. Of those, 95 had a guest, and 183 were drawn at random. It gave no result on 2 more. Our DFT code's whole resistance differed from SIESTA's by a median 1.3%, and by at most 20%. In seven null tests, in which the guest was the host's own atom in a shaken supercell, the resistance came within 1.5% of the clean boundary's, and our margin for a real change is twice that. Without the refined run, what the guests add in the main method moved by a median 0.2% of the clean boundary's resistance, and by at most 3%, in 51 cells of 19 cases. A null test at copper's coherent twin was then 3.6% off, so without that run the margin is 7% at a boundary that reflects under a tenth.", "lab_check": "We found no usable measurement of what a known amount of an impurity adds to a boundary's resistance. On elemental metals' clean boundaries this method missed its lab check, as in earlier studies, since real polycrystals resisted up to several times as much.", "the_dilute_site": {"about": "In r²SCAN, PBEsol and RPBE, on r²SCAN's structures, scaled to each method's lattice, at a fixed length and at 0 K. A negative energy favours the boundary over the guest's lowest such site in the bulk. In 20 tests, twice the area moved such an energy by about 0.04 eV on average (3 to 6% of the mean size), and by 0.2 eV at most. The lab check above isn't of these energies.", "sort": "in place of Al", "distance_from_the_boundary's_plane_A": 1.55, "segregation_energy_eV": {"r²SCAN": -0.87, "PBEsol": -0.85, "RPBE": -0.93}}, "by_coverage": [{"guests_per_nm2": 1.15, "guests'_spacing_along_their_rows_and_between_those_A": [9.9, 8.8], "doubts": ["Some of these results are doubtful; see the notes after them."], "results": {"r²SCAN": {"specific_resistance_fOhm_m2": 0.77, "conductance_per_fOhm_m2": 0.6647, "perfect_crystal's_ballistic_conductance_per_fOhm_m2": 1.36, "percent_of_channels_reflected": 51.2, "program's_estimate_of_the_k_sum's_error_in_the_conductance_percent": 0.7}, "PBEsol": {"specific_resistance_fOhm_m2": 0.729, "conductance_per_fOhm_m2": 0.6842, "perfect_crystal's_ballistic_conductance_per_fOhm_m2": 1.36, "percent_of_channels_reflected": 49.9, "program's_estimate_of_the_k_sum's_error_in_the_conductance_percent": 1.0}, "LAK": {"specific_resistance_fOhm_m2": 0.82, "conductance_per_fOhm_m2": 0.6439, "perfect_crystal's_ballistic_conductance_per_fOhm_m2": 1.36, "percent_of_channels_reflected": 52.8, "program's_estimate_of_the_k_sum's_error_in_the_conductance_percent": 0.7}}, "clean_boundary's_specific_resistance_fOhm_m2": {"r²SCAN": 0.655, "PBEsol": 0.622, "LAK": 0.697}, "added_resistance_fOhm_m2": {"r²SCAN": 0.115, "PBEsol": 0.107, "LAK": 0.123}, "added_as_percent_of_the_clean": {"r²SCAN": 18, "PBEsol": 17, "LAK": 18}, "agreement": "All 3 methods with a value have it raise the resistance, by 17% to 18%.", "in_r²SCAN": {"guest's_neighbours_within_1.25_times_its_shortest_bonds_A": {"Ru": [2.32, 2.33, 2.33, 2.38, 2.77], "Al": [2.81]}, "widening_over_the_clean_boundary_A": 0.02, "grains'_slide_from_the_start_A": 0.0, "largest_change_in_a_distance_under_3.5_A_from_the_start_A": 0.01, "guest's_Bader_charge_e": -0.57}, "notes_on_the_results": {"doubts": ["In r²SCAN and PBEsol and LAK this cell or the clean one lacks the second, refined self-consistent run, so their difference is less sure."]}}, {"guests_per_nm2": 2.29, "guests'_spacing_along_their_rows_and_between_those_A": [6.7, 6.5], "doubts": ["Some of these results are doubtful; see the notes after them."], "results": {"r²SCAN": {"specific_resistance_fOhm_m2": 0.993, "conductance_per_fOhm_m2": 0.5799, "perfect_crystal's_ballistic_conductance_per_fOhm_m2": 1.37, "percent_of_channels_reflected": 57.6, "program's_estimate_of_the_k_sum's_error_in_the_conductance_percent": 0.7}, "PBEsol": {"specific_resistance_fOhm_m2": 0.939, "conductance_per_fOhm_m2": 0.5986, "perfect_crystal's_ballistic_conductance_per_fOhm_m2": 1.37, "percent_of_channels_reflected": 56.2, "program's_estimate_of_the_k_sum's_error_in_the_conductance_percent": 0.7}, "LAK": {"specific_resistance_fOhm_m2": 1.06, "conductance_per_fOhm_m2": 0.5589, "perfect_crystal's_ballistic_conductance_per_fOhm_m2": 1.36, "percent_of_channels_reflected": 59.1, "program's_estimate_of_the_k_sum's_error_in_the_conductance_percent": 0.7}}, "clean_boundary's_specific_resistance_fOhm_m2": {"r²SCAN": 0.655, "PBEsol": 0.622, "LAK": 0.697}, "added_resistance_fOhm_m2": {"r²SCAN": 0.338, "PBEsol": 0.317, "LAK": 0.36}, "added_as_percent_of_the_clean": {"r²SCAN": 52, "PBEsol": 51, "LAK": 52}, "agreement": "All 3 methods with a value have it raise the resistance, by 51% to 52%.", "in_r²SCAN": {"guest's_neighbours_within_1.25_times_its_shortest_bonds_A": {"Ru": [2.32, 2.32, 2.32, 2.37, 2.79], "Al": [2.83]}, "widening_over_the_clean_boundary_A": 0.04, "grains'_slide_from_the_start_A": 0.03, "largest_change_in_a_distance_under_3.5_A_from_the_start_A": 0.15, "guest's_Bader_charge_e": -0.56}, "notes_on_the_results": {"doubts": ["In r²SCAN and PBEsol and LAK this cell or the clean one lacks the second, refined self-consistent run, so their difference is less sure."]}}, {"guests_per_nm2": 4.59, "guests'_spacing_along_their_rows_and_between_those_A": [4.2, 5.2], "doubts": ["Some of these results are doubtful; see the notes after them."], "results": {"r²SCAN": {"specific_resistance_fOhm_m2": 1.39, "conductance_per_fOhm_m2": 0.4718, "perfect_crystal's_ballistic_conductance_per_fOhm_m2": 1.37, "percent_of_channels_reflected": 65.5, "program's_estimate_of_the_k_sum's_error_in_the_conductance_percent": 0.7}, "PBEsol": {"specific_resistance_fOhm_m2": 1.32, "conductance_per_fOhm_m2": 0.4868, "perfect_crystal's_ballistic_conductance_per_fOhm_m2": 1.37, "percent_of_channels_reflected": 64.4, "program's_estimate_of_the_k_sum's_error_in_the_conductance_percent": 0.7}, "LAK": {"specific_resistance_fOhm_m2": 1.46, "conductance_per_fOhm_m2": 0.4553, "perfect_crystal's_ballistic_conductance_per_fOhm_m2": 1.36, "percent_of_channels_reflected": 66.6, "program's_estimate_of_the_k_sum's_error_in_the_conductance_percent": 0.7}}, "clean_boundary's_specific_resistance_fOhm_m2": {"r²SCAN": 0.655, "PBEsol": 0.622, "LAK": 0.697}, "added_resistance_fOhm_m2": {"r²SCAN": 0.733, "PBEsol": 0.701, "LAK": 0.767}, "added_as_percent_of_the_clean": {"r²SCAN": 112, "PBEsol": 113, "LAK": 110}, "agreement": "All 3 methods with a value have it raise the resistance, by 110% to 113%.", "in_r²SCAN": {"guest's_neighbours_within_1.25_times_its_shortest_bonds_A": {"Ru": [2.34, 2.35, 2.4, 2.4, 2.83, 2.83, 2.83], "Al": [2.91, 2.92]}, "widening_over_the_clean_boundary_A": 0.07, "grains'_slide_from_the_start_A": 0.05, "largest_change_in_a_distance_under_3.5_A_from_the_start_A": 0.1, "guest's_Bader_charge_e": -0.56}, "notes_on_the_results": {"doubts": ["In r²SCAN and PBEsol and LAK this cell or the clean one lacks the second, refined self-consistent run, so their difference is less sure."]}}], "the_boundary": {"about": "In r²SCAN, for the clean boundary in the periodic bicrystal. A bond joins unlike atoms within 3.23 Å. An atom is disturbed if its neighbours lie, as a root mean square, over a tenth of the shortest bond from their places in either grain.", "lattice_constants_A": [2.983, 2.983, 2.983], "energy_J_m2": 0.633, "excess_volume_A3_per_A2": 0.14, "repeat's_area_A2": 21.8, "the_boundary's_plane_is": "a mirror", "disturbed_atoms_per_nm2": 27.5, "net_bonds_missing_per_nm2": 9.2, "shortest_distances_A": {"bicrystal": {"Al–Al": 2.72, "Al–Ru": 2.53, "Ru–Ru": 2.51}, "bulk": {"Al–Al": 2.98, "Al–Ru": 2.58, "Ru–Ru": 2.98}}}, "structure_at_4.59_guests_per_nm2": {"guest's_place_among_the_atoms_between_counted_from_0": 12, "repeat_in_the_plane_A": [[4.2186, 0.0, 0.0], [0.0, 5.1668, 0.0]], "lower_crystal": {"fills_the_heights_below_A": 4.33, "vectors_A": [[4.2186, 0.0, 0.0], [0.0, 5.1668, 0.0], [-2.1093, 1.7223, 1.2178]], "atoms_A": [["Ru", 3.164, 3.45, 3.721], ["Al", 3.164, 4.311, 6.157]]}, "atoms_between_A": [["Al", 1.055, 2.578, 4.935], ["Ru", 1.055, -0.004, 4.938], ["Al", 3.164, 4.306, 6.163], ["Ru", 3.164, 1.722, 6.158], ["Al", 1.055, 0.865, 7.37], ["Ru", 1.055, 3.431, 7.373], ["Ru", 3.164, 0.027, 8.599], ["Al", 3.164, 2.601, 8.6], ["Al", 1.055, 4.38, 9.682], ["Ru", 1.055, 1.777, 9.934], ["Al", 3.164, 0.742, 11.004], ["Ru", 3.165, 3.39, 11.155], ["Cl", 1.055, 2.716, 12.076], ["Ru", 1.055, 5.059, 12.213], ["Ru", 3.165, 1.573, 13.586], ["Al", 3.165, 4.245, 13.684], ["Ru", 1.055, 0.04, 14.816], ["Al", 1.055, 2.568, 14.978], ["Ru", 3.165, 3.423, 16.047], ["Al", 3.165, 0.842, 16.119], ["Al", 1.055, 4.269, 17.3], ["Ru", 1.055, 1.681, 17.337], ["Al", 3.165, 2.549, 18.515], ["Ru", 3.165, 5.123, 18.53], ["Ru", 1.055, 3.399, 19.747], ["Al", 1.055, 0.813, 19.755], ["Al", 3.165, 4.27, 20.965], ["Ru", 3.165, 1.687, 20.964], ["Al", 1.055, 2.545, 22.184], ["Ru", 1.055, 5.13, 22.185]], "upper_crystal": {"fills_the_heights_above_A": 22.793, "vectors_A": [[-4.2186, 0.0, 0.0], [0.0, -5.1668, 0.0], [2.1093, -1.7223, 1.2178]], "atoms_A": [["Ru", 1.055, 1.686, 17.313], ["Al", 1.055, 0.825, 19.749]]}}, "run_times": ["r²SCAN relaxation between two leads, in our DFT code, 4 runs (54 to 216 atoms): 10 to 15 s each on one H200.", "r²SCAN relaxation of a bicrystal and its third vector, in our DFT code, 4 runs (88 to 176 atoms): 8 to 10 s each on one H200.", "r²SCAN transmission in our DFT code (312 atoms): 235 s on one H100.", "PBEsol transmission in our DFT code (312 atoms): 196 s on one H100.", "LAK transmission in our DFT code (312 atoms): 290 s on one H100.", "r²SCAN transmission in our DFT code, 3 runs (78 to 156 atoms): 172 to 4,258 s each on 32 vCPUs (AMD EPYC, Intel Xeon).", "PBEsol transmission in our DFT code, 3 runs (78 to 156 atoms): 293 to 809 s each on 32 vCPUs (AMD EPYC, Intel Xeon).", "LAK transmission in our DFT code, 3 runs (78 to 156 atoms): 343 to 3,788 s each on 32 vCPUs (AMD EPYC, Intel Xeon).", "r²SCAN relaxation of a bicrystal and its third vector, in our DFT code, 2 runs (44 atoms): 29 to 75 s each on 16 vCPUs (AMD EPYC)."]}